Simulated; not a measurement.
{"formula": "LaRhO3", "space_group": "Cmcm", "property": "band gap", "method": {"name": "HSE06, without phonons or spin–orbit coupling, but for the values that name the coupling", "program": "dft", "known_error": "In our tests on 13 compounds of Ru, Rh or Os without moments, to which it gave under 2.3 eV, HSE06's gap was always wider than the measured one, by 0.35 eV on average."}, "notes": ["HSE06's band edges were sought on its k-mesh, at points where the ground state's bands lie at or near their edges, and where its own levels pointed to a narrower gap. So a place that symmetry doesn't fix is usually taken from those bands, and is only rough.", "Coordinates of k are in the reciprocal axes of the conventional cell."], "structure": {"cell": {"a": 3.313, "b": 9.733, "c": 7.65}, "sites": [["La", "4c", 0, 0.2475, 0.25], ["Rh", "4a", 0, 0, 0], ["O", "4c", 0, 0.9242, 0.25], ["O", "8f", 0, 0.3716, 0.5467]], "relaxed_in": "r²SCAN", "starting_structure": "a calculated one from the Alexandria database"}, "values": {"band_gap_eV": 2.48, "gap_type": "indirect, but nearly direct", "valence_top_at": "near k = (0.53, 0, 0)", "conduction_bottom_at": "zone-boundary point k = (0, 1, 0)", "least_direct_gap_eV": 2.5, "least_direct_gap_at": "near k = (0.44, 1, 0)", "band_gap_with_spin_orbit_eV": 2.5}, "measured": ["Measured on LaRhO3 (perovskite, Pnma): band gap 1.6 eV (approximate value).", "Measured on LaRhO3 (Pnma): band gap 1.35 eV.", "Measured on LaRhO3 (Pnma): band gap 1.6 eV."], "ground_state": {"method": "r²SCAN", "program": "dft", "energy_above_hull_meV_per_atom": 65, "band_gap_eV": 0.9, "magnetic_order": "none"}, "notes_on_the_results": {"notes": ["The gap with spin–orbit coupling is HSE06's, plus the 0.02 eV that the coupling adds to the gap in r²SCAN on this structure.", "The remaining notes are on the crystal's structure and ground state.", "The crystal lies 65 meV per atom above another structure of this formula, a measured one (COD 4511446) in space group Pnma."]}, "run_times": {"this_property": ["HSE06 single point with band energies (10 atoms, 144 k-points, bands at 5 k-points): 20 s on 16 vCPUs (AMD EPYC).", "r²SCAN+SOC single point with band energies (10 atoms, 144 k-points, with a search for the band edges over many further k-points): 11 s on 16 vCPUs (AMD EPYC).", "Together these used 8.3 vCPU-minutes.", "Of these, the runs added for a study of the band edges with spin–orbit coupling (methods run: r²SCAN+SOC) used 2.9 vCPU-minutes.", "A calculation may also rest on runs that weren't added for it."]}}